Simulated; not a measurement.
{"reaction": "Sn(hmds)2 + H2O → Sn(hmds)(OH) + SiMe3(NHSiMe3)", "what": "Exchange of hmds in bis(bis(trimethylsilyl)amido)tin with H2O, in the gas", "ligands": {"hmds": "bis(trimethylsilyl)amido", "OH": "hydroxo"}, "about": "Each species is calculated as one uncharged molecule in vacuum, in its lowest form found, whatever its form in a real solid, liquid or vapour. Molecules are chosen to fill series, and some have never been made.", "series": ["Exchange of X in SnX2 with H2O, in the gas", "Exchange of hmds in Sn(hmds)2 with a co-reactant, in the gas"], "method": {"program": "The DFT code, in Gaussian basis sets, with all electrons and scalar relativity (X2C).", "structures": "Shapes, conformers and spins were searched with the learned potential OrbMol-v2. The lowest few of each spin were then relaxed in PBE0-D3(BJ), which also gave the harmonic vibrations. That used x2c-TZVPPall on C and H, and the energies' basis on other atoms.", "energies": "Single points on those structures, each with a search for lower electronic states, in x2c-TZVPPall (quadruple zeta from K on) with added diffuse functions, and with no counterpoise correction. Open shells are unrestricted, and so is a singlet where that lowers it. Each species has the spin that is lowest in ωB97M-V, which is the main method. ωB97M(2) is a double hybrid.", "thermal_terms": "An ideal gas at 1 bar, of rigid rotors with PBE0-D3(BJ)'s unscaled harmonic vibrations. The entropy of modes under about 100 cm⁻¹ is damped by Grimme's formula. Only one conformer counts, so entropies and free energies of floppy molecules are rough. All the methods share these terms, and the spin–orbit shift.", "charges_and_bond_orders": "Intrinsic charges and spin populations come from the DFT code's own form of intrinsic atomic orbitals, and bond orders are Wiberg–Mayer indices in similar orbitals.", "spin_orbit_coupling": "Its shift is that of self-consistent two-component PBE0, in a triple-zeta basis with spin–orbit core potentials on heavy atoms. A light degenerate radical has its first-order lowering instead, and a free F, Cl or Br atom has its hydride's shift plus that lowering (an atom's from the DFT code's built-in PBE atom)."}, "check_against_measurements": "This reaction counts as unchecked, as the check had too few cases like it. On 30 measured exchange enthalpies (nearly all the mean, per ligand, of replacing all of a centre's halides, methyls or hydrides with HF or water), ωB97M-V is off by a mean of 5 kJ/mol (11%), and passes the marks that were set beforehand.", "check_of_the_search": "Of 139 random reactions that were searched again, with 2.5 times the effort and other random starts, 0 of 263 species and 2 of 32 saddles came out over 4 kJ/mol lower. The largest fall in a barrier was 41 kJ/mol (13%). The reaction enthalpies moved by a mean of 0.1 kJ/mol (0.04%). That leaves out 1 whose repeat hadn't ended.", "products_less_reactants": {"enthalpy_at_298_K_kJ_per_mol": {"ωB97M-V": -29.3, "PBE0-D3(BJ)": -23.9, "r²SCAN-D4": -37.9, "ωB97M(2)": -31.7}, "agreement": "The 4 values agree on its sign. They span 14 kJ/mol, or 48% of ωB97M-V's.", "its_parts_kJ_per_mol": {"ωB97M-V electronic energy": -28.4, "spin–orbit shift": 0.2, "PBE0-D3(BJ) zero-point energy": 2.3, "heating to 298 K": -3.3}, "PBE0-D3(BJ)_entropy_at_298_K_J_per_mol_K": 76, "ωB97M-V_Gibbs_energy_at_1_bar_kJ_per_mol": {"298 K": -52, "500 K": -69, "700 K": -86}, "D3(BJ)_dispersion's_part_of_PBE0's_value_kJ_per_mol": 40.2}, "barrier": {"path": "One step, in the reactant's spin, in which one molecule of the co-reactant binds to the centre, and passes a hydrogen to the leaving ligand's donor atom. No other mechanism was searched, and one may be faster. Any complex of the two reactants isn't calculated here. Where a Lewis acid meets a base such as NH3 or H2O, the barrier from their complex can be higher by 100 kJ/mol or more.", "search": "It's the lowest found in 48 tries with the learned potential OrbMol-v2, refined in PBE0-D3(BJ). Only the potential's own saddle, which lies close by, was followed downhill to both sides.", "check_against_measurements": "This kind of step is unchecked, as the check had no such case. A check on 9 measured activation energies (of β-hydride elimination from alkyls of B, Al and Ga, and of the decay of SiH4, Si2H6 and GeH4) missed its marks, as only 5 gave a saddle in PBE0. With ωB97M-V added for such saddles, 9 of the same cases give one, and ωB97M-V is off by a mean of 10 kJ/mol (6.3%), and most on Si2H6, whose saddle lies under its products. Its changes between like molecules are 83% off, and too few are clear for a verdict.", "notes": ["The saddle lies below the separate reactants, which first bind to each other."], "from_the_separate_reactants_to_the_saddle_without_tunnelling": {"enthalpy_at_298_K_kJ_per_mol": {"ωB97M-V": -16.6, "PBE0-D3(BJ)": -21.2, "r²SCAN-D4": -31.6, "ωB97M(2)": -13.5}, "agreement": "The 4 values agree on its sign. They span 18 kJ/mol, or 108% of ωB97M-V's.", "its_parts_kJ_per_mol": {"ωB97M-V electronic energy": -11.1, "spin–orbit shift": 0.4, "PBE0-D3(BJ) zero-point energy": 0.7, "heating to 298 K": -6.7}, "PBE0-D3(BJ)_entropy_at_298_K_J_per_mol_K": -167, "ωB97M-V_Gibbs_energy_at_1_bar_kJ_per_mol": {"298 K": 33, "500 K": 67, "700 K": 101}, "D3(BJ)_dispersion's_part_of_PBE0's_value_kJ_per_mol": -10.4}, "saddle_in_PBE0-D3(BJ)": {"imaginary_wavenumber_cm⁻¹": 933, "breaking": [{"bond": "O–H", "length_Å": 1.161, "order": 0.46}, {"bond": "Sn–N", "length_Å": 2.331, "order": 0.53}], "forming": [{"bond": "N–H", "length_Å": 1.36, "order": 0.38}, {"bond": "Sn–O", "length_Å": 2.227, "order": 0.44}], "moving_hydrogen's_intrinsic_charge_e": 0.34, "centre's_intrinsic_charge_e": 0.83, "atoms_Å": "Sn 0.000 0.000 0.000; C 1.058 -2.018 -2.228; Si 2.533 -0.960 -1.723; C 3.077 -0.061 -3.279; C 3.913 -2.122 -1.213; N 2.058 0.121 -0.448; Si 3.016 1.520 -0.086; C 4.852 1.146 -0.186; C 2.726 2.165 1.657; C 2.617 2.942 -1.244; H 0.281 -1.439 -2.734; H 0.595 -2.558 -1.400; H 1.406 -2.773 -2.939; H 2.278 0.581 -3.657; H 3.320 -0.787 -4.060; H 3.960 0.561 -3.124; H 4.130 -2.817 -2.029; H 3.647 -2.709 -0.334; H 4.832 -1.580 -0.985; H 5.417 2.050 0.059; H 5.172 0.820 -1.177; H 5.133 0.372 0.531; H 3.444 2.967 1.848; H 2.903 1.396 2.414; H 1.732 2.596 1.795; H 1.557 3.206 -1.181; H 3.196 3.833 -0.990; H 2.830 2.685 -2.283; C -2.120 -3.029 -0.324; Si -1.807 -2.351 1.397; C -2.992 -0.938 1.730; C -2.230 -3.722 2.602; N -0.162 -1.751 1.531; Si 1.145 -2.753 2.129; C 1.440 -4.228 1.010; C 2.700 -1.727 2.310; C 0.806 -3.400 3.860; H -3.142 -3.410 -0.399; H -1.441 -3.854 -0.555; H -1.995 -2.268 -1.098; H -2.923 -0.143 0.985; H -4.020 -1.309 1.722; H -2.801 -0.491 2.709; H -2.111 -3.415 3.641; H -3.280 -3.988 2.450; H -1.638 -4.625 2.440; H 1.708 -3.937 -0.006; H 2.250 -4.848 1.404; H 0.546 -4.854 0.954; H 3.540 -2.380 2.559; H 2.946 -1.166 1.410; H 2.588 -1.020 3.138; H 0.100 -4.228 3.893; H 0.427 -2.605 4.508; H 1.750 -3.749 4.289; O 0.046 0.600 2.144; H -0.061 -0.556 2.174; H 0.903 0.872 2.483"}}, "rates": {"method": "Transition-state theory for this one path, with no tunnelling or recrossing, for a free precursor molecule in 100 Pa of the co-reactant. It's capped where the step or its reverse would outrun the collisions of hard spheres 5 Å across. Where the two bind by over about 90 kJ/mol, most of the precursor can be held as their complex, and reacts more slowly than this. It's the forward rate alone, in the high-pressure limit, so a small molecule at a reactor's pressure can be far slower, and a surface far faster. The rates aren't checked against measurements, and an error of 10 kJ/mol changes one 8-fold at 300 °C. The methods share their entropies, whose error can be tenfold too, and isn't in the spread.", "200 °C": {"log10_of_the_rate_per_s": {"ωB97M-V": 3.1, "PBE0-D3(BJ)": 3.6, "r²SCAN-D4": 4.7, "ωB97M(2)": 2.7}, "spread_across_methods_in_powers_of_ten": 2.0, "in_ωB97M-V": {"set_by": "the saddle", "ΔH_kJ_per_mol": -17, "log10_of_the_prefactor_of_exp(−ΔH/RT)_per_s": 1.2}}, "300 °C": {"log10_of_the_rate_per_s": {"ωB97M-V": 2.8, "PBE0-D3(BJ)": 3.3, "r²SCAN-D4": 4.2, "ωB97M(2)": 2.6}, "spread_across_methods_in_powers_of_ten": 1.6, "in_ωB97M-V": {"set_by": "the saddle", "ΔH_kJ_per_mol": -16, "log10_of_the_prefactor_of_exp(−ΔH/RT)_per_s": 1.3}}, "400 °C": {"log10_of_the_rate_per_s": {"ωB97M-V": 2.7, "PBE0-D3(BJ)": 3.0, "r²SCAN-D4": 3.8, "ωB97M(2)": 2.4}, "spread_across_methods_in_powers_of_ten": 1.4, "in_ωB97M-V": {"set_by": "the saddle", "ΔH_kJ_per_mol": -16, "log10_of_the_prefactor_of_exp(−ΔH/RT)_per_s": 1.5}}}, "species": [{"species": "Sn(hmds)2", "name": "bis(bis(trimethylsilyl)amido)tin", "formula": "C12H36N2Si4Sn", "spin": "singlet", "spins_tried": ["singlet", "triplet"], "starts_relaxed": {"by the learned potential": 54, "by DFT, until clearly higher": 3}, "in_PBE0-D3(BJ)": {"bonds_to_the_centre": [{"ligand": "hmds", "count": 2, "distances_Å": {"Sn–N": 2.086}, "bond_order": 0.86, "relaxed_force_constant_N_per_m": 211, "ligand's_intrinsic_charge_e": -0.41}], "angles_degrees": {"N–Sn–N": [103]}, "centre's_charge_e": {"intrinsic": 0.81, "Bader": 1.2}, "dipole_moment_D": 0.46, "highest_filled_level_eV": -6.23, "orbital_gap_eV": 4.31, "zero_point_energy_kJ_per_mol": 1201.2, "entropy_at_298_K_J_per_mol_K": 845, "strongest_harmonic_infrared_bands_[cm⁻¹,km/mol]": [[856, 250], [869, 883], [944, 463], [959, 444], [1270, 350]], "atoms_Å": "Sn 0.000 0.000 0.000; C 0.268 -3.045 1.383; Si 1.871 -2.079 1.572; C 1.944 -1.475 3.346; C 3.273 -3.284 1.270; N 1.893 -0.767 0.426; Si 3.379 0.023 -0.014; C 3.030 1.710 -0.757; C 4.449 0.336 1.498; C 4.403 -0.989 -1.217; H -0.619 -2.458 1.638; H 0.146 -3.430 0.368; H 0.282 -3.904 2.060; H 1.871 -2.312 4.045; H 2.872 -0.940 3.556; H 1.114 -0.794 3.552; H 3.242 -3.675 0.250; H 4.256 -2.838 1.430; H 3.180 -4.130 1.956; H 2.424 1.657 -1.660; H 3.977 2.197 -1.006; H 2.516 2.355 -0.038; H 3.929 0.961 2.227; H 4.753 -0.585 2.000; H 5.360 0.860 1.197; H 3.820 -1.331 -2.072; H 4.820 -1.870 -0.727; H 5.238 -0.394 -1.596; C -2.558 1.577 -2.841; Si -0.741 1.878 -2.493; C 0.049 2.694 -3.984; C -0.645 3.115 -1.078; N 0.096 0.418 -2.041; Si 0.626 -0.726 -3.240; C -0.701 -1.000 -4.542; C 0.935 -2.402 -2.458; C 2.174 -0.160 -4.137; H -3.045 1.132 -1.970; H -2.704 0.901 -3.685; H -3.072 2.515 -3.068; H -0.024 2.085 -4.886; H 1.105 2.905 -3.803; H -0.453 3.644 -4.186; H -1.118 4.052 -1.384; H -1.168 2.778 -0.178; H 0.390 3.341 -0.810; H -1.622 -1.376 -4.093; H -0.353 -1.744 -5.264; H -0.943 -0.093 -5.099; H 1.246 -3.108 -3.232; H 1.705 -2.374 -1.688; H 0.019 -2.798 -2.009; H 1.952 0.673 -4.807; H 2.955 0.166 -3.451; H 2.578 -0.974 -4.744"}}, {"species": "H2O", "name": "water", "formula": "H2O", "smiles": "O", "spin": "singlet"}, {"species": "Sn(hmds)(OH)", "name": "(bis(trimethylsilyl)amido)(hydroxo)tin", "formula": "C6H19NOSi2Sn", "spin": "singlet", "spins_tried": ["singlet", "triplet"], "starts_relaxed": {"by the learned potential": 38, "by DFT, until clearly higher": 3}, "in_PBE0-D3(BJ)": {"bonds_to_the_centre": [{"ligand": "hmds", "count": 1, "distances_Å": {"Sn–N": 2.053}, "bond_order": 0.95, "relaxed_force_constant_N_per_m": 247, "ligand's_intrinsic_charge_e": -0.37}, {"ligand": "OH", "count": 1, "distances_Å": {"Sn–O": 2.001}, "bond_order": 0.82, "relaxed_force_constant_N_per_m": 268, "ligand's_intrinsic_charge_e": -0.49}], "angles_degrees": {"N–Sn–O": [95]}, "centre's_charge_e": {"intrinsic": 0.86, "Bader": 1.23}, "dipole_moment_D": 1.8, "highest_filled_level_eV": -6.8, "orbital_gap_eV": 4.89, "zero_point_energy_kJ_per_mol": 635.2, "entropy_at_298_K_J_per_mol_K": 589, "strongest_harmonic_infrared_bands_[cm⁻¹,km/mol]": [[837, 114], [863, 147], [891, 468], [946, 490], [1274, 118]], "atoms_Å": "Sn 0.000 0.000 0.000; C 0.948 0.722 4.788; Si 0.098 -0.103 3.328; C 0.922 -1.774 3.147; C -1.716 -0.302 3.731; N 0.292 0.833 1.854; Si 0.585 2.550 1.880; C 0.503 3.248 0.133; C 2.281 2.992 2.539; C -0.739 3.436 2.869; H 2.031 0.756 4.655; H 0.745 0.115 5.676; H 0.597 1.732 4.998; H 0.864 -2.321 4.091; H 0.440 -2.375 2.376; H 1.980 -1.658 2.897; H -2.193 0.672 3.866; H -1.856 -0.877 4.650; H -2.218 -0.824 2.915; H 0.664 4.328 0.196; H -0.468 3.098 -0.347; H 1.274 2.845 -0.528; H 2.468 4.060 2.405; H 3.057 2.446 1.997; H 2.391 2.765 3.600; H -1.724 3.256 2.431; H -0.561 4.515 2.865; H -0.776 3.110 3.909; O -1.092 -1.539 0.667; H -1.360 -2.143 -0.027"}}, {"species": "SiMe3(NHSiMe3)", "name": "hexamethyldisilazane", "formula": "C6H19NSi2", "smiles": "C[Si](C)(C)N[Si](C)(C)C", "spin": "singlet"}], "run_times": ["search over shapes, conformers and spins, with the learned potential OrbMol-v2, 4 runs (3 to 55 atoms): 13 to 924 s each on 4 vCPUs (AMD EPYC).", "PBE0-D3(BJ) relaxations and vibrations, in the DFT code (55 atoms): 898 s on 32 vCPUs (AMD EPYC).", "single points in four functionals, with PBE0's charges and bond orders, in the DFT code, 2 runs (55 to 58 atoms): 373 to 531 s each on 32 vCPUs (AMD EPYC).", "PBE0-D3(BJ) relaxations and vibrations, in the DFT code (3 atoms): 7 s on 4 vCPUs (AMD EPYC).", "single points in four functionals, with PBE0's charges and bond orders, in the DFT code (3 atoms): 13 s on 4 vCPUs (AMD EPYC).", "PBE0-D3(BJ) relaxations and vibrations, in the DFT code, 2 runs (28 to 30 atoms): 81 to 396 s each on 16 vCPUs (AMD EPYC).", "single points in four functionals, with PBE0's charges and bond orders, in the DFT code, 2 runs (28 to 30 atoms): 120 to 163 s each on 16 vCPUs (AMD EPYC).", "PBE0 single points without and with spin–orbit coupling, in the DFT code, 2 runs (55 to 58 atoms): 79 to 82 s each on 16 vCPUs (AMD EPYC, Intel Xeon).", "PBE0 single points without and with spin–orbit coupling, in the DFT code (3 atoms): 3 s on 4 vCPUs (AMD EPYC).", "PBE0 single points without and with spin–orbit coupling, in the DFT code, 2 runs (28 to 30 atoms): 22 to 36 s each on 8 vCPUs (AMD EPYC).", "search for the saddle point, with the learned potential OrbMol-v2 (58 atoms): 3,571 s on 4 vCPUs (AMD EPYC).", "PBE0-D3(BJ) saddle search and vibrations, in the DFT code (58 atoms): 1,081 s on 32 vCPUs (AMD EPYC)."]}